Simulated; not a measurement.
{"formula": "Li3ScTi2S6", "space_group": "P-1", "property": "magnetic ground state among collinear orders", "method": {"name": "r²SCAN", "program": "dft", "known_error": "On insulators without a U in our tests, it told rightly whether a magnet has a net moment or is an antiferromagnet in 124 of 135, missed measured ordered moments by 0.4 μB on average, and gave an order to 9 of 22 that really have none. Its competing phases and elements may have used any of our builds. Put on one zero, their energies agreed within 0.13 meV per atom in nine of ten, but about one magnetic run in fifty ended in another state."}, "notes": ["The moments are spins alone, and a site's is that within a sphere whose radius is about 0.4 of its atom's shortest bond.", "A label such as Ti1 counts that element's sites, in the structure's order."], "caution": "Some of these results are doubtful; see the notes after them.", "values": {"magnetic_order": "antiferromagnetic", "kind_of_order_is_decided_in_this_method": false, "net_moment_μB_per_formula_unit": 0.0, "site_moments_μB": {"Ti1": [0.68, -0.68], "Ti2": [0.68, -0.68]}, "list_of_orders": [{"order": "spins opposed in none of the Ti–Ti pairs at 3.51 Å, none at 3.71 Å, all at 6.38 Å and all at 6.43 Å", "energy_meV_per_magnetic_atom": -2.5}, {"order": "parallel spins", "energy_meV_per_magnetic_atom": 0}, {"order": "spins opposed in none of the Ti–Ti pairs at 3.51 Å, all at 3.71 Å, none at 6.38 Å and none at 6.43 Å", "energy_meV_per_magnetic_atom": 4.3}, {"order": "spins opposed in none of the Ti–Ti pairs at 3.51 Å, all at 3.71 Å, all at 6.38 Å and all at 6.43 Å", "energy_meV_per_magnetic_atom": 7.1}, {"order": "the ground state's order (spins opposed in 1/4 of the Ti–Ti pairs at 3.51 Å, half at 3.71 Å, 1/4 at 6.38 Å and half at 6.43 Å)", "energy_meV_per_magnetic_atom": 22}, {"order": "spins opposed in all of the Ti–Ti pairs at 3.51 Å, all at 3.71 Å, none at 6.38 Å and all at 6.43 Å", "energy_meV_per_magnetic_atom": 55}]}, "structure": {"cell": {"a": 6.205, "b": 7.346, "c": 9.584, "alpha": 76.85, "beta": 77.69, "gamma": 73.85}, "sites": [["Li", "2i", 0.2395, 0.4172, 0.0852], ["Li", "2i", 0.2428, 0.7501, 0.7503], ["Li", "2i", 0.2494, 0.0868, 0.4161], ["Sc", "2i", 0.238, 0.2485, 0.7496], ["Ti", "2i", 0.2621, 0.5909, 0.412], ["Ti", "2i", 0.262, 0.913, 0.09], ["S", "2i", 0.0003, 0.4249, 0.3435], ["S", "2i", 0.0007, 0.7657, 0.0014], ["S", "2i", 0.0126, 0.9121, 0.3309], ["S", "2i", 0.4949, 0.5909, 0.1701], ["S", "2i", 0.4991, 0.2605, 0.5004], ["S", "2i", 0.499, 0.9203, 0.8404]], "relaxed_in": "r²SCAN", "starting_structure": "a calculated one from the Alexandria database"}, "ground_state": {"method": "r²SCAN", "program": "dft", "energy_above_hull_meV_per_atom": 21}, "notes_on_the_results": {"notes": ["By their coarse meshes of k-points, the list's energies can be several meV off.", "The crystal's relaxation began in space group C2/m with 12 atoms in the primitive cell, and didn't keep that symmetry.", "The magnetic order is undecided, since the lowest states are too close to rank with confidence. One of them has a net moment of 2.0 μB per formula unit, and the values are for another. Spins are parallel out to 3.50 Å, and opposed in all of the Ti2–Ti2 pairs at 3.78 Å and in all of the Ti1–Ti1 pairs at 3.78 Å. The spins form (100) layers 2.8 to 3.1 Å apart, two up and two down.", "This is the lowest state found from 14 collinear starts. The list's distances and energies, per Ti, are from rougher runs with fewer k-points, on the structure to which parallel spins first relaxed. With the two compared states relaxed and with the full k-points, this state lies 0.8 meV per Ti below parallel spins. The order that is lowest in the list ends 8.9 meV per Ti above this one. It seems to lack the change of structure that this one has. So that difference may be no coupling of the spins, and the pattern of the opposed spins is in doubt. The list leaves out further states, from +29 up.", "This order ends lower than in the list, after a relaxation that shifts atoms by up to 0.14 Å.", "Parallel spins gain 9.3 meV per Ti by a distortion that changes the crystal's symmetry, to which an opposed order led, and the comparison allows for that.", "Calculated moments can open a gap as narrow as this crystal's in one that is really a metal, as r²SCAN's do in TaSe₂, though a real gap may also be wider."]}}